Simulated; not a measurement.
{"formula": "GdAlO3", "space_group": "Pnma", "property": "orbital make-up of the electronic states", "method": {"name": "r²SCAN, with Löwdin's projections of the states", "program": "our DFT code", "known_error": "In our tests on 61 crystals, our DFT code and VASP agreed within 0.05 eV on a centre and 1 point on a share nine times in ten, but another choice of orbitals often changes a share by 10 to 60% of itself, and typically moves a centre by 0.1 eV, or by 0.3 for an early metal's d and 0.7 for a metal's p."}, "notes": ["Our DFT code projects the states on free atoms' orbitals, made orthogonal by Löwdin's method, and our own script averages over energy, so counts and shares are approximate.", "A shell's centre is the mean energy of the middle 80% of its filled states, over all its element's atoms, and its marks are the means around their 10% and 90% points. Its count includes its share of the bonds, so a formally empty shell has one too.", "What a shell has below the lowest energy that is counted, as in the 2s bands of N, O and F, is left out, so its count can be short.", "r²SCAN puts Gd's filled 4f states about 3 eV too high, and its empty ones too low.", "Energies are from the valence-band top, and states are counted down to −12 eV. A shell may have gaps between its marks, so its centre is a mean and needn't be a level. Weight in a distant band can pull a mark far out, and the centre too.", "The shares of the highest filled and the lowest empty state are means over any states that are degenerate with them. Those within 0.3 eV can differ, since a flatter band nearby can outweigh that state.", "The rest of the states lies in shells that aren't named, such as most elements' outer s, or in no orbital, as between the atoms. Most metals' empty p shells aren't projected on, so their neighbours' counts and shares take in part of that weight.", "The d shell of Gd is wide enough to take in part of the neighbours' states, so its weight in the filled states can be too high.", "These states are calculated without spin–orbit coupling, which would split Gd 4f.", "The remaining notes are on the crystal's structure and ground state.", "The gap in r²SCAN is typically 20 to 30% too narrow, by our tests.", "r²SCAN can choose the wrong magnetic order, or give one to a crystal that really has none."], "structure": {"cell": {"a": 5.307, "b": 7.444, "c": 5.247}, "sites": [["Gd", "4c", 0.0397, 0.25, 0.491], ["Al", "4a", 0, 0, 0], ["O", "4c", 0.4849, 0.25, 0.5742], ["O", "8d", 0.2147, 0.5394, 0.7152]], "relaxed_in": "r²SCAN", "starting_structure": "a measured one from the Crystallography Open Database"}, "values": {"filled_shells": {"Gd 5d": {"electrons_per_atom": 1.2, "centre_eV": -2.57, "lower_mark_eV": -4.8, "upper_mark_eV": -0.7}, "Gd 4f": {"electrons_per_atom": 7.1, "centre_eV": -2.23, "lower_mark_eV": -2.6, "upper_mark_eV": -1.6}, "Al 3p": {"electrons_per_atom": 0.7, "centre_eV": -3.74, "lower_mark_eV": -5.3, "upper_mark_eV": -1.8}, "O 2p": {"electrons_per_atom": 5.0, "centre_eV": -2.09, "lower_mark_eV": -4.7, "upper_mark_eV": -0.4}}, "shares_within_0.3_eV_of_the_valence_band_top_percent": {"O 2p": 91, "Gd 4f": 3, "Gd 5d": 3, "the rest": 2}, "shares_within_0.3_eV_of_the_conduction_band_bottom_percent": {"Gd 4f": 97, "Gd 5d": 1, "O 2p": 1, "the rest": 1}, "shares_of_the_highest_filled_state_percent": {"O 2p": 92, "Gd 5d": 4, "Gd 4f": 2, "the rest": 2}, "shares_of_the_lowest_empty_state_percent": {"Gd 4f": 95, "Gd 5d": 4, "O 2p": 1, "the rest": 1}}, "ground_state": {"method": "r²SCAN", "program": "our DFT code", "energy_above_hull_meV_per_atom": 0, "magnetic_order": "antiferromagnetic"}, "run_times": {"this_property": ["Our DFT code, r²SCAN single point with density of states (20 atoms, 100 k-points, 968-point k-mesh for the density of states, spin-polarised): 1.9 min on 16 vCPUs (Intel Xeon)."]}}